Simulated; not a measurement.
{"formula": "Ca2AtCl3", "space_group": "C2/m", "property": "electric field gradients and quadrupole couplings", "method": {"name": "r²SCAN+rVV10", "program": "dft", "known_error": "In our tests on 74 crystals, 83 quadrupole couplings of various elements lay typically 10% from the measured ones, and within 25% four times in five, though small ones can be far off."}, "notes": ["The gradients are for atoms at rest. Vzz is the tensor's principal value of largest size. A coupling is the size of eQVzz/h, for the isotope's tabulated quadrupole moment Q (Stone, IAEA, INDC(NDS)-0833, 2021). A site's number counts its element's sites in the structure's order.", "Spin–orbit coupling is left out, which can move the gradients at and beside At. In our tests it moved some heavy elements' by next to nothing, and Bi's in Bi₂Se₃ by over half.", "We haven't compared a gradient at At with measurement, so the known error doesn't cover it.", "The remaining notes are on the crystal's structure and ground state.", "Nearly all the compounds of At from which the hull is built are copies of like elements' compounds, so a missing competing phase is likelier than usual.", "Spin–orbit coupling, left out unless a result names it, is strong in At. In our r²SCAN tests it raised four astatides' formation energies by 0.2 eV per At atom, lowered KAtF₄'s by as much, and narrowed the astatides' gaps by up to 0.9 eV.", "The gap of a halide in r²SCAN+rVV10 is typically 25 to 35% too narrow, by our tests.", "With spin–orbit coupling a gap in r²SCAN+rVV10 is usually too narrow, so it needn't be nearer the real one than the gap without."], "caution": "Some of these results are doubtful; see the notes after them.", "structure": {"cell": {"a": 14.814, "b": 4.214, "c": 14.409, "beta": 119.91}, "sites": [["Ca", "4i", 0.255, 0, 0.1262], ["Ca", "4i", 0.2473, 0, 0.6193], ["At", "4i", 0.0935, 0, 0.2125], ["Cl", "4i", 0.1447, 0, 0.7334], ["Cl", "4i", 0.3576, 0, 0.5103], ["Cl", "4i", 0.352, 0, 0.0081]], "relaxed_in": "r²SCAN+rVV10", "starting_structure": "a guess, made by putting other elements into another crystal's structure, with its cell estimated from like compounds, by learned potentials and a fit to DFT's volumes"}, "values": {"sites": {"Ca1": {"Vzz_1e21_V_per_m2": 1.58, "asymmetry": 0.21, "isotope": "43Ca", "quadrupole_coupling_size_MHz": 1.56, "highest_NQR_line_MHz": 0.332}, "Ca2": {"Vzz_1e21_V_per_m2": 0.82, "asymmetry": 0.22, "isotope": "43Ca", "quadrupole_coupling_size_MHz": 0.806, "highest_NQR_line_MHz": 0.172}, "At": {"Vzz_1e21_V_per_m2": 13.4, "asymmetry": 0.87}, "Cl1": {"Vzz_1e21_V_per_m2": -2.7, "asymmetry": 0.26, "Vzz_axis": "at 65° to its shortest bond (to Ca)", "isotope": "35Cl", "quadrupole_coupling_size_MHz": 5.33, "highest_NQR_line_MHz": 2.7}, "Cl2": {"Vzz_1e21_V_per_m2": -1.58, "asymmetry": 0.36, "Vzz_axis": "at 57° to its shortest bond (to Ca)", "isotope": "35Cl", "quadrupole_coupling_size_MHz": 3.12, "highest_NQR_line_MHz": 1.59}, "Cl3": {"Vzz_1e21_V_per_m2": -2.29, "asymmetry": 0.24, "Vzz_axis": "at 58° to its shortest bond (to Ca)", "isotope": "35Cl", "quadrupole_coupling_size_MHz": 4.51, "highest_NQR_line_MHz": 2.28}}}, "ground_state": {"method": "r²SCAN+rVV10", "program": "dft", "energy_above_hull_meV_per_atom": 45, "magnetic_order": "none"}, "notes_on_the_results": {"notes": ["By Löwdin's projections, Cl1's p orbital along the axis of Vzz holds 1.87 electrons, and the two across it 1.84 each on average; Cl2's p orbital along the axis of Vzz holds 1.86 electrons, and the two across it 1.84 each on average; Cl3's p orbital along the axis of Vzz holds 1.87 electrons, and the two across it 1.84 each on average. These counts move charge from anions to cations, so they compare only between sites with like neighbours, and to about 0.03 electron. In our tests an imbalance of under 0.2 electron followed the gradient poorly.", "Where the asymmetry is near 1, Vzz's sign and axis say little."]}, "run_times": {"this_property": ["r²SCAN+rVV10 single point with electric field gradients (12 atoms, 108 k-points): 16 s on 16 vCPUs (Intel Xeon).", "r²SCAN+rVV10 single point (12 atoms, 108 k-points): 24 s on 16 vCPUs (Intel Xeon).", "Together these used 11 vCPU-minutes."]}}